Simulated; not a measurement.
{"formula": "Ni3Pt", "space_group": "Pnma", "property": "electric field gradients and quadrupole couplings", "method": {"name": "r²SCAN", "program": "our DFT code", "known_error": "These runs use our DFT code's usual PAW data, as the ground state did."}, "notes": ["The gradients are for atoms at rest. Vzz is the tensor's principal value of largest size. A coupling is the size of eQVzz/h, for the isotope's tabulated quadrupole moment Q (Stone, IAEA, INDC(NDS)-0833, 2021). A site's number counts its element's sites in the structure's order.", "Spin–orbit coupling is left out, which can move the gradients at and beside Pt. In our tests it moved some heavy elements' by next to nothing, and Bi's in Bi₂Se₃ by over half.", "We haven't compared a gradient at Pt with measurement, so the known error doesn't cover it.", "The gradients are those of the magnetic state, whose order, uneven filling of the orbitals or slight distortion can give a site a gradient or an asymmetry that the structure's symmetry forbids. Where it makes a site's atoms differ, the largest is given. An NQR line leaves out the hyperfine field of that order, which would split it.", "The remaining notes are on the crystal's structure and ground state.", "r²SCAN can give a metal moments that are too large, or that the real one lacks, and can choose the wrong order."], "caution": "Some of these results are doubtful; see the notes after them.", "values": {"sites": {"Ni1": {"Vzz_1e21_V_per_m2": 0.97, "asymmetry": 0.22, "isotope": "61Ni", "quadrupole_coupling_size_MHz": 3.79, "highest_NQR_line_MHz": 1.91}, "Ni2": {"Vzz_1e21_V_per_m2": -2.4, "asymmetry": 0.7, "isotope": "61Ni", "quadrupole_coupling_size_MHz": 9.42, "highest_NQR_line_MHz": 5.08}, "Pt": {"Vzz_1e21_V_per_m2": 1.81, "asymmetry": 0.67, "Vzz_axis": "towards a neighbouring Ni"}}}, "structure": {"cell": {"a": 4.487, "b": 8.361, "c": 5.13}, "sites": [["Ni", "4c", 0.0815, 0.25, 0.1245], ["Ni", "8d", 0.2417, 0.5015, 0.871], ["Pt", "4c", 0.0783, 0.25, 0.6118]], "relaxed_in": "r²SCAN", "starting_structure": "a calculated one from the Alexandria database"}, "ground_state": {"method": "r²SCAN", "program": "our DFT code", "energy_above_hull_meV_per_atom": 32, "magnetic_order": "ferromagnetic"}, "notes_on_the_results": {"notes": ["At Pt, a coarser mesh of k-points changes the gradient by 10%.", "By Löwdin's projections in our DFT code, Pt's d orbitals hold 9.04 electrons, and dxy + dx²−y² − (dxz + dyz)/2 − dz² is 0.00, with z along the axis of Vzz. These counts move charge from anions to cations, so they compare only between sites with like neighbours, and to about 0.03 electron. A positive imbalance makes Vzz more positive, but uneven p orbitals, which aren't counted, often outweigh it.", "The gradient at Pt is what is left of large parts that cancel.", "The gradient at Ni1 and Ni2 is less sure than the known error says. In our repeats of gradients over 0.3 × 10²¹ V/m² that passed our other checks, our DFT code's and VASP's sizes differed by over a quarter at 17 of 48 sites of Ni, against 4% of the sites of most other elements.", "At Ni1 and Ni2, a coarser mesh of k-points may change the gradient by up to a quarter, or by 0.04 × 10²¹ V/m² where it is small.", "The remaining notes are on the crystal's structure and ground state.", "The crystal lies 32 meV per atom above another structure of this formula, one from the Materials Project in space group Pm-3m."]}, "run_times": {"this_property": ["Our DFT code, r²SCAN single point with electric field gradients (16 atoms, 990 k-points, spin-polarised): 8.0 min on 16 vCPUs (Intel Xeon).", "Our DFT code, r²SCAN single point with electric field gradients on a coarser k-mesh as a check (16 atoms, 448 k-points, spin-polarised): 2.3 min on 16 vCPUs (Intel Xeon).", "Our DFT code, r²SCAN single point (16 atoms, 448 k-points, spin-polarised): 1.9 min on 16 vCPUs (AMD EPYC).", "Together these used 3.3 vCPU-hours."]}}